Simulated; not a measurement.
{"formula": "Cs2RbKV2O7", "space_group": "C2/m", "property": "effective masses", "method": {"name": "r²SCAN without spin–orbit coupling or phonons, as the bare bands' conductivity masses, averaged over each edge's carriers at 300 K", "program": "The DFT code and BoltzTraP2 26.3.1"}, "notes": ["A carrier's mass is the harmonic mean over directions.", "The distance to the next band is the least at one k-point, among the states within 0.1 eV of the edge.", "A density-of-states mass gives the effective density of states at 300 K, and can lie under the conductivity mass where a band isn't parabolic.", "Coordinates of k are in the reciprocal axes of the conventional cell.", "The remaining notes are on the crystal's structure and ground state.", "In a chromate or an alkali metal's vanadate, the gap in r²SCAN can be too wide, as four were by 15 to 23% in our tests."], "caution": "Some of these results are doubtful; see the notes after them.", "structure": {"cell": {"a": 10.876, "b": 6.374, "c": 7.635, "beta": 102.39}, "sites": [["Cs", "4i", 0.3233, 0, 0.2951], ["Rb", "2a", 0, 0, 0], ["K", "2c", 0, 0, 0.5], ["V", "4i", 0.3744, 0, 0.7991], ["O", "2b", 0, 0.5, 0], ["O", "4i", 0.2298, 0, 0.8447], ["O", "8j", 0.1045, 0.2834, 0.3179]], "relaxed_in": "r²SCAN", "starting_structure": "a calculated one from the Open Quantum Materials Database"}, "values": {"electron_mass_mₑ": 5.0, "electron_masses_by_direction_mₑ": {"along b": 3.8, "at 20° from the normal to the bc plane": 4.5, "at 20° from c": 8.7}, "electron_density_of_states_mass_mₑ": 4.1, "effective_density_of_conduction_states_at_300_K_per_cm3": 2.1e+20, "conduction_bottom_at": "zone-boundary point k = (1, 0, 0)", "distance_to_the_next_conduction_band_eV": 0.05, "hole_mass_mₑ": 14, "hole_masses_by_direction_mₑ": {"at 18° from a": 6.9, "along b": 21, "at 18° from the normal to the ab plane": 39}, "hole_density_of_states_mass_mₑ": 17, "effective_density_of_valence_states_at_300_K_per_cm3": 1.7e+21, "valence_top_at": "zone-boundary point k = (0, 0, 0.5)", "distance_to_the_next_valence_band_eV": 0.0}, "ground_state": {"method": "r²SCAN", "program": "dft", "energy_above_hull_meV_per_atom": 0, "magnetic_order": "none"}, "notes_on_the_results": {"on_the_method": {"known_error": "We have no test on bands as narrow as its electrons' and holes', whose masses depend strongly on the functional, and whose real carriers often hop as small polarons."}}, "run_times": {"this_property": ["r²SCAN single point with band energies, 4 runs (13 atoms, 36 k-points): from 5 s (bands at 69 k-points) to 34 s (bands at 320 k-points) on 16 vCPUs (Intel Xeon), summing to 77 s.", "r²SCAN single point with band energies (13 atoms, 36 k-points, bands at 1 k-point): 10 s on 4 vCPUs (Intel Xeon).", "BoltzTraP2, band interpolation and Boltzmann transport (13 atoms, 7 bands, 334 irreducible k-points): 6 s on 4 vCPUs (AMD EPYC).", "Together these used 22 vCPU-minutes."]}}